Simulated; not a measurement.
{"formula": "AgZnGa2", "space_group": "P4/mmm", "property": "plasma frequency and Fermi velocity", "method": {"name": "r²SCAN", "program": "The DFT code and BoltzTraP2 26.3.1", "known_error": "In our tests on 28 metals, its plasma frequencies missed the measured ones by 13% in the median and were mostly too high, most of all in the magnets Fe and FeSn, at 1.7 and 2.6 times the measured."}, "notes": ["BoltzTraP2 interpolated the bands from 693 irreducible k-points. The sums over the Fermi surface are at 300 K, without spin–orbit coupling. The plasma frequency is Drude's, unscreened. All electrons are taken to have one mean free path λ, which isn't calculated. Correlations that make electrons heavier are left out."], "values": {"plasma_frequency_eV": 9.85, "rms_fermi_velocity_1e5_m_per_s": 14.3, "resistivity_times_mean_free_path_1e-16_ohm_m2": 7.55, "lowest_plasma_frequency_eV": 9.43, "highest_plasma_frequency_eV": 10.06, "resistivity_times_mean_free_path_along_best_axis_1e-16_ohm_m2": 7.18, "resistivity_times_mean_free_path_along_worst_axis_1e-16_ohm_m2": 8.4}, "structure": {"cell": {"a": 4.017, "c": 4.102}, "sites": [["Ag", "1a", 0, 0, 0], ["Zn", "1c", 0.5, 0.5, 0], ["Ga", "2e", 0, 0.5, 0.5]], "relaxed_in": "r²SCAN", "starting_structure": "a calculated one from the Alexandria database"}, "ground_state": {"method": "r²SCAN", "program": "dft", "energy_above_hull_meV_per_atom": 132, "magnetic_order": "none"}, "notes_on_the_results": {"notes": ["The plasma frequency is 10.06 eV in the ab plane and 9.43 along c, with a root mean square of 9.85. On their own k-mesh, these sums have 0.30 states per eV and atom at the Fermi level.", "The resistivity times λ is 7.18 × 10⁻¹⁶ Ω m² in the ab plane and 8.40 along c, with a harmonic mean of 7.55."]}, "run_times": {"this_property": ["r²SCAN single point with band energies, 5 runs (4 atoms, 640 k-points): from 8 s (bands at 115 k-points) to 15 s (bands at 693 k-points) on 4 vCPUs (Intel Xeon), summing to 57 s.", "BoltzTraP2, band interpolation and Boltzmann transport, 3 runs (4 atoms, 6 bands): from 8 s (115 irreducible k-points) to 11 s (693 irreducible k-points) on 4 vCPUs (AMD EPYC), summing to 27 s.", "Together these used 5.6 vCPU-minutes."]}}